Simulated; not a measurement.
{"formula": "Rb2TlNpF8", "space_group": "I-4m2", "property": "orbital make-up of the electronic states", "method": {"name": "r²SCAN+U (U = 1 eV on Np), with Löwdin's projections of the states", "program": "dft", "known_error": "We haven't tested it with a U on an f shell, and without a U another choice of orbitals often changes a share by 10 to 60% of itself, and typically moves a centre by 0.1 eV, or by 0.3 for an early metal's d and 0.7 for a metal's p."}, "notes": ["The DFT code projects the states on free atoms' orbitals, made orthogonal by Löwdin's method, and our own script averages over energy, so counts and shares are approximate.", "A shell's centre is the mean energy of the middle 80% of its filled states, over all its element's atoms, and its marks are the means around their 10% and 90% points. Its count includes its share of the bonds, so a formally empty shell has one too.", "What a shell has below the lowest energy that is counted, as in the 2s bands of N, O and F, is left out, so its count can be short.", "Energies are from the valence-band top, and states are counted down to −12 eV, or −17 for Rb 4p and Tl 6s. A shell may have gaps between its marks, so its centre is a mean and needn't be a level. Weight in a distant band can pull a mark far out, and the centre too.", "The U lowers the filled states of the shell that it acts on and raises the empty ones, so these figures depend on its size.", "In reality the 5f states of Np are much changed by spin–orbit coupling and by correlation, which are left out, so their figures are only a rough guide.", "The shares of the highest filled and the lowest empty state are means over any states that are degenerate with them. Those within 0.3 eV can differ, since a flatter band nearby can outweigh that state.", "The rest of the states lies in shells that aren't named, such as most elements' outer s, or in no orbital, as between the atoms. Most metals' empty p shells aren't projected on, so their neighbours' counts and shares take in part of that weight.", "The d shell of Np is wide enough to take in part of the neighbours' states, so its weight in the filled states can be too high.", "These states are calculated without spin–orbit coupling, which would split Rb 4p and Tl 6p.", "The remaining notes are on the crystal's structure and ground state.", "The ground state's moments on neptunium are the spins alone, without the orbital moments that spin–orbit coupling brings. The real moments on neptunium, and their order, may be quite different, or they may vanish.", "r²SCAN+U can choose the wrong magnetic order, or give one to a crystal that really has none."], "caution": "The crystal's structure or ground state is in some doubt; see the notes after the results.", "structure": {"cell": {"a": 6.163, "c": 12.03}, "sites": [["Rb", "2a", 0, 0, 0], ["Rb", "2c", 0, 0.5, 0.25], ["Tl", "2b", 0, 0, 0.5], ["Np", "2d", 0, 0.5, 0.75], ["F", "16j", 0.2056, 0.2936, 0.6452]], "relaxed_in": "r²SCAN+U (U = 1 eV on Np)", "starting_structure": "a calculated one from the Alexandria database"}, "values": {"filled_shells": {"Rb 4p": {"electrons_per_atom": 6.0, "centre_eV": -7.94, "lower_mark_eV": -8.1, "upper_mark_eV": -7.5}, "Tl 6s": {"electrons_per_atom": 1.9, "centre_eV": -1.69, "lower_mark_eV": -4.4, "upper_mark_eV": -0.2}, "Tl 6p": {"electrons_per_atom": 0.4, "centre_eV": -3.13, "lower_mark_eV": -5.0, "upper_mark_eV": -2.2}, "Np 6d": {"electrons_per_atom": 1.3, "centre_eV": -3.91, "lower_mark_eV": -4.3, "upper_mark_eV": -3.6}, "Np 5f": {"electrons_per_atom": 3.3, "centre_eV": -1.64, "lower_mark_eV": -3.5, "upper_mark_eV": -0.3}, "F 2p": {"electrons_per_atom": 5.5, "centre_eV": -2.68, "lower_mark_eV": -4.0, "upper_mark_eV": -1.6}}, "shares_within_0.3_eV_of_the_valence_band_top_percent": {"Tl 6s": 36, "F 2p": 32, "Np 5f": 29, "the rest": 2}, "shares_within_0.3_eV_of_the_conduction_band_bottom_percent": {"Np 5f": 88, "F 2p": 10, "Tl 6s": 1, "the rest": 1}, "shares_of_the_highest_filled_state_percent": {"F 2p": 35, "Tl 6s": 35, "Np 5f": 28, "the rest": 1}, "shares_of_the_lowest_empty_state_percent": {"Np 5f": 90, "F 2p": 8, "Tl 6p": 1, "the rest": 1}, "other_spins_edge_below_the_valence_band_top_eV": 0.19, "other_spins_edge_above_the_conduction_band_bottom_eV": 1.36, "top_and_bottom_have_opposite_spins": false}, "ground_state": {"method": "r²SCAN+U", "program": "dft", "energy_above_hull_meV_per_atom": 61, "magnetic_order": "ferromagnetic", "kind_of_order_is_decided_in_this_method": false}, "notes_on_the_results": {"notes": ["The highest energy at which Rb 4p holds most of the states is −7.80 eV, and the next band begins 3.15 eV above that.", "The remaining notes are on the crystal's structure and ground state.", "The magnetic order is undecided, since the lowest states are too close to rank with confidence.", "The gap depends on the order: in r²SCAN+U and on the same k-points, another state, with opposed spins and no net moment, has a gap that is 0.10 eV wider.", "The electrons with a U may settle in several states, and this is the lowest that a search found in this cell."]}, "run_times": {"this_property": ["r²SCAN+U single point with density of states (12 atoms, 5×5×5 k-mesh, 10×10×10 k-mesh for the density of states, spin-polarised): 60 s on 16 vCPUs (Intel Xeon)."]}}